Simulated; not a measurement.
{"formula": "LaCeH2S2", "space_group": "P-6m2", "property": "relaxed structure and formation energy", "method": {"name": "r²SCAN", "program": "dft", "known_error": "On compounds other than oxides and halides in our tests, it missed measured formation enthalpies by 0.06 eV per atom and volumes by 1.6% on average. Its competing phases and elements may have used any of our builds. Put on one zero, their energies agreed within 0.13 meV per atom in nine of ten, but about one magnetic run in fifty ended in another state."}, "notes": ["A learned potential took the relaxation's first steps, and DFT finished it. No distortion of lower symmetry was looked for, except any that an order of spins or orbitals brings, so the crystal may be unstable against one.", "The hull is built from a list of measured and predicted phases of these elements, in the same method. Most of those were relaxed by a learned potential and then loosely by DFT, which in a few left the potential's cell as it was.", "The formation energy leaves out zero-point energy, which matters with so much hydrogen.", "A label such as H1 counts that element's sites, in the structure's order.", "Our list of phases has no other structure of this formula, so none was compared.", "r²SCAN leaves the 4f electron of trivalent Ce at the Fermi level, which can make an insulator a metal. A partly filled 4f shell has several states in r²SCAN, and a calculation can end in one that is up to 0.1 eV per atom above the lowest.", "Beside the open 4f shell of trivalent Ce, Eu or Yb, the gap in r²SCAN usually opens at the 4f levels, and was 4 to 8 times too narrow in our tests on five oxides.", "r²SCAN can choose the wrong magnetic order, or give one to a crystal that really has none.", "The moment on Ce is the spin alone, without the orbital moment, which opposes the spin and is usually larger."], "caution": "Some of these results are doubtful; see the notes after them.", "values": {"formation_energy_eV_per_atom": -1.807, "energy_above_hull_meV_per_atom": 1, "cohesive_energy_eV_per_atom": 4.89, "band_gap_eV": 0.49, "density_g_per_cm3": 5.37, "volume_Å3_per_atom": 17.78, "magnetic_order": "ferromagnetic", "kind_of_order_is_decided_in_this_method": false, "net_moment_μB_per_formula_unit": 1.0, "dimensions_of_bonding": 3, "is_polar": false, "nearest_neighbours_Å": {"Ce–H": 2.32, "La–H": 2.32, "Ce–S": 2.99}, "neighbours": {"La": "3 H at 2.32 Å and 6 S at 3.02 Å", "Ce": "3 H at 2.32 Å and 6 S at 2.99 Å", "H1": "3 Ce at 2.32 Å", "H2": "3 La at 2.32 Å", "S": "3 Ce at 2.99 Å and 3 La at 3.02 Å"}, "lowest_mixture_of_other_formulas": [{"formula": "CeHS", "space_group": "P6_3/mmc", "share_of_atoms": 0.5, "formation_energy_eV_per_atom": -1.766, "structure_is_by_analogy": true}, {"formula": "LaHS", "space_group": "P6_3/mmc", "share_of_atoms": 0.5, "formation_energy_eV_per_atom": -1.85, "structure_is_by_analogy": true}], "energy_above_that_mixture_meV_per_atom": 1}, "structure": {"cell": {"a": 4.021, "c": 7.616}, "sites": [["La", "1a", 0, 0, 0], ["Ce", "1d", "1/3", "2/3", 0.5], ["H", "1b", 0, 0, 0.5], ["H", "1c", "1/3", "2/3", 0], ["S", "2i", "2/3", "1/3", 0.2527]], "relaxed_in": "r²SCAN", "before_relaxation": {"source": "a calculated one from the Open Quantum Materials Database", "space_group": "P-6m2", "cell": {"a": 4.026, "c": 7.615}, "sites": [["La", "1a", 0, 0, 0], ["Ce", "1d", "1/3", "2/3", 0.5], ["H", "1b", 0, 0, 0.5], ["H", "1c", "1/3", "2/3", 0], ["S", "2i", "2/3", "1/3", 0.2498]]}}, "notes_on_the_results": {"notes": ["Through its 3 H and 6 S, La shares faces with 6 La, edges with 6 Ce, and corners with 6 Ce. Through its 3 H and 6 S, Ce shares faces with 6 Ce, edges with 6 La, and corners with 6 La.", "The formation energy is relative to double hcp La, fcc Ce, H₂ molecules and orthorhombic S₈.", "The relaxed crystal is itself among the listed phases, one from OQMD.", "The magnetic order is undecided, since an order that lay near or below parallel spins in rougher runs has no final run on this structure.", "A distortion to a lower symmetry shifts atoms by up to 0.01 Å, which is averaged out in the structure that is given.", "Whether the band gap is direct is left open, since the calculated cell, of 24 atoms, is nearly 4 copies of a smaller one, whose bands it folds together.", "The bands are those of the cell of 24 atoms that gives the energy. It is made of copies or near copies of a smaller one, of 6 atoms, but a fresh run in that ended 5.0 meV per atom higher, with a gap of 0.44 eV on its own k-mesh. Such a difference can come from another state of the electrons, from a slight distortion that is lost, or from the k-mesh.", "A further start on the same structure and k-points, with the DFT code's light search for a lower state, ended at the same energy. That search tries few states, and is no full test of this one's stability, so there may be a lower one, with other bands."]}, "run_times": {"relaxation_and_ground_state": ["The learned potential PET-MAD, first guess at the structure, which DFT may not use (6 atoms): 7 s on 4 vCPUs (Intel Xeon).", "r²SCAN single point, 10 runs (spin-polarised): from 9 s (6 atoms, 108 k-points) to 2.0 min (6 atoms, 405 k-points) on 4 vCPUs, summing to 5.8 min.", "r²SCAN single point, 7 runs (spin-polarised): from 31 s (12 atoms, 200 k-points) to 3.9 min (24 atoms, 216 k-points, light settings) on 16 vCPUs, summing to 9.7 min.", "r²SCAN relaxation, 5 runs (spin-polarised): from 25 s (6 atoms, 500 k-points, 6 steps) to 10 min (24 atoms, 90 k-points, 5 steps) on 16 vCPUs, summing to 19 min.", "r²SCAN single point (6 atoms, 405 k-points, light settings): 4 s on 4 vCPUs (AMD EPYC).", "r²SCAN single point with band energies, 2 runs (24 atoms, 90 k-points, spin-polarised): 14 min (bands at 59 k-points) and 16 min (bands at 4 k-points) on 4 vCPUs (Intel Xeon).", "r²SCAN single point with a light search for a lower state (24 atoms, 90 k-points, spin-polarised): 3.0 min on 16 vCPUs (Intel Xeon).", "Together these used 11 vCPU-hours."]}}